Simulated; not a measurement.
{"formula": "Ti6RhSb2", "space_group": "P-62m", "property": "Bader charges", "method": {"name": "r²SCAN, with Bader's analysis of the density", "program": "our DFT code", "known_error": "In our tests on over 100 crystals, our DFT code's and VASP's mean charges of an element differed by 0.01 e in the median, and by about 0.3 e at most, in perchlorates, where our DFT code's match a calculation with all the electrons."}, "notes": ["Sites are numbered by element in the order of the structure's list, and are given only where an element's atoms differ by 0.05 e or more.", "A Bader charge is not an oxidation state: in a salt it's usually smaller, and in an alloy it also counts how the atoms share the space.", "Our own script averages the atoms' charges, and gives any maximum of the density on a bond between two like atoms of a non-metal or metalloid to those atoms.", "Electrons between the atoms, as in an electride, count as an atom's unless the density has a maximum there.", "The values leave out spin–orbit coupling."], "structure": {"cell": {"a": 7.37, "c": 3.418}, "sites": [["Ti", "3f", 0.3993, 0, 0], ["Ti", "3g", 0.7506, 0, 0.5], ["Rh", "1a", 0, 0, 0], ["Sb", "2d", "1/3", "2/3", 0.5]], "relaxed_in": "r²SCAN", "starting_structure": "a calculated one from the Open Quantum Materials Database"}, "values": {"mean_charges_e": {"Ti": 1.05, "Rh": -2.6, "Sb": -1.86}, "charges_of_unlike_sites_e": {"Ti1": 1.01, "Ti2": 1.09}, "mean_basin_volumes_Å3": {"Ti": 12.7, "Rh": 26.2, "Sb": 29.2}}, "ground_state": {"method": "r²SCAN", "program": "our DFT code", "energy_above_hull_meV_per_atom": 50, "magnetic_order": "none"}, "run_times": {"this_property": ["Our DFT code, r²SCAN single point with Bader charges (9 atoms, 735 k-points): 34 s on 4 vCPUs (AMD EPYC)."]}}